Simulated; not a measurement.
{"formula": "B4C", "space_group": "Cm", "property": "a dopant's or impurity's charge states, levels and formation energy", "of": {"defect": "F on C's site", "site": ["C", "2a", 0.8176, 0, 0.701]}, "series": ["Guests on C's site in B4C (Cm)", "F on C's site in different crystals"], "results": {"r²SCAN": {"method": {"name": "r²SCAN supercell at one k-point, searched from several starting structures in PBEsol, corrected for its size, and set against HSE06's band edges, with the energies of the states that are stable or nearly so from a larger supercell of 315 atoms", "program": "VASP 6.6.1 for the supercells and the alignment of the band edges, and our DFT code for the host's permittivities, gap in HSE06 and competing phases, with our own scripts for the search, the relaxations and the size correction", "known_error": "As it's run here, against 16 measured levels of s and p elements on a site (12 in Si or Ge), this method was 0.09 eV off on average, or 7% of the gap (34% at worst), where guessing mid-gap is 31% off. That passed our mark. It gave no value for 2 more. The tests of the method as it's run here weren't blind: the calculation, and our rules for which values count, were refined after results on those cases had been seen, though nothing was fitted to them. Formation energies were checked only for 8 interstitial 3d metals in Si, and were 0.43 eV (16%) from measured ones on average, and mostly too low.", "formation_energies": "They are VASP's, all lowered by 0.06 eV, which is our DFT code's difference from it on single points at a charge of −1, each with its own elements. That is because VASP's PAW files here are lighter."}, "values": {"host_band_gap_in_HSE06_eV": 3.8, "stable_charges": [3, 1, -1], "further_charges_may_be_stable": true, "transition_levels": [{"charges": "+3/+1", "above_valence_band_eV": 0.06, "below_conduction_band_eV": 3.74}, {"charges": "+1/-1", "above_valence_band_eV": 1.83, "below_conduction_band_eV": 1.97}], "formation_energy_with_fermi_level_at_valence_band_top_eV": {"+3": 2.83, "+2": 3.09, "+1": 2.94, "0": 4.79, "-1": 6.6}, "formation_energy_with_fermi_level_in_mid_gap_eV": 4.7, "growth_for_these_energies": {"favours_the_defect": "most", "chemical_potentials_from_elements_at_0_K_eV": {"F": -4.0, "C": -0.55}, "in_equilibrium_with": ["solid B₁₃C₂ from the Materials Project", "solid BF₃ from the Materials Project"]}, "capture_of_a_carrier": {"charge_before": 1, "captures": "electron", "zero_phonon_line_eV": 1.95, "relaxation_energy_eV": 1.31, "mean_phonon_energy_meV": 39, "huang_rhys_factor": 33.2, "classical_barrier_to_nonradiative_capture_eV": 0.08, "emission_peak_if_radiative_eV": null, "emission_width_at_300_K_eV": null}}, "bader_charges": {"method": "Bader's partition of r²SCAN's density in our DFT code, on VASP's structures and spins, in units of e. They are usually much smaller than formal charges.", "by_the_cell's_charge": {"+3": {"guest": -0.86, "atom_that_it_replaces": -2.66, "nearest_neighbours": [{"element": "B", "count": 3, "mean_charge": -0.27, "in_the_perfect_crystal": 0.61}]}, "+1": {"guest": -0.9, "atom_that_it_replaces": -2.66, "nearest_neighbours": [{"element": "B", "count": 2, "mean_charge": 0.02, "in_the_perfect_crystal": 0.67}]}, "−1": {"guest": -0.88, "atom_that_it_replaces": -2.66, "nearest_neighbours": [{"element": "B", "count": 1, "mean_charge": 0.64, "in_the_perfect_crystal": 0.83}]}}}, "second_code": {"method": "Our DFT code repeated the stable states in r²SCAN as single points on VASP's structures and spins, with its own PAW files and its own energies of the elements. It then searched each for a lower electronic state, with the spin free and the atoms held. The structures, the band edges, any change in a larger supercell and any hydrogen-like estimate are taken from the first calculation, so those aren't checked.", "levels_above_valence_band": {"(+3/+1)": {"VASP_eV": 0.06, "dft_eV": 0.08, "difference_as_percent_of_the_gap": 0.5}, "(+1/−1)": {"VASP_eV": 1.83, "dft_eV": 1.8, "difference_as_percent_of_the_gap": -0.8}}, "formation_energy_from_the_elements_in_mid_gap": {"VASP_eV": 1.32, "dft_eV": 1.25, "difference_as_percent": -4.9}, "search_by_charge": {"+3": "It found no state more than 0.05 eV lower.", "+1": "It found no state more than 0.05 eV lower.", "−1": "It found no state more than 0.05 eV lower."}}, "g0w0": {"method": "Our DFT code ran G₀W₀ from r²SCAN, without spin–orbit coupling, on the host's own cell, with a k-mesh of 4×4×4, and on the defect's closed shells, with the supercell's 120 sites and one k-point. A closed shell's quasiparticle gives the level with the atoms held, and our own code corrects that for the cell's size, taking its charge as a point. VASP's energy of the relaxation that follows is added where an electron leaves, and subtracted where one arrives. A level that takes several electrons at once is the mean of its steps. These levels weren't converged in the cell's size or checked against measurements, and a d or f level can depend strongly on the functional from which G₀W₀ starts.", "host's_gap_eV": 4.06, "levels": {"(+1/−1)": {"r²SCAN's_level_as_percent_of_HSE06's_gap": 48, "G₀W₀'s_level_above_its_valence_band_eV": 1.84, "as_percent_of_its_gap": 45, "steps": [{"from_charge": 1, "to_charge": 0, "G₀W₀'s_level_with_the_atoms_held_eV": 3.27, "r²SCAN's_relaxation_energy_eV": 1.31, "change_in_a_larger_supercell_eV": 0.02}, {"from_charge": -1, "to_charge": 0, "G₀W₀'s_level_with_the_atoms_held_eV": 1.21, "r²SCAN's_relaxation_energy_eV": 0.52, "change_in_a_larger_supercell_eV": -0.02}]}}}}, "HSE06": {"method": {"name": "HSE06 supercell at one k-point, with the atoms relaxed from where r²SCAN left them after a search in PBEsol, and corrected for its size, with r²SCAN's changes of energy in a larger supercell of 315 atoms", "program": "Our DFT code, after the semilocal runs in VASP 6.6.1, with our own scripts for the search, the relaxations and the size correction", "known_error": "As it's run here, against 18 measured levels of s and p elements on a site (13 in Si or Ge), this method was 0.08 eV off on average, or 9% of the gap (36% at worst), and mostly too high, where guessing mid-gap is 32% off. That passed our mark. The tests of the method as it's run here weren't blind: the calculation, and our rules for which values count, were refined after results on those cases had been seen, though nothing was fitted to them."}, "values": {"host_band_gap_eV": 3.81, "stable_charges": [1, -1], "transition_levels": [{"charges": "+1/-1", "above_valence_band_eV": 1.75, "below_conduction_band_eV": 2.06}]}}, "DD-RSH-CAM": {"method": {"name": "DD-RSH-CAM supercell at one k-point, with the atoms relaxed from where r²SCAN left them after a search in PBEsol, and corrected for its size, with r²SCAN's changes of energy in a larger supercell of 315 atoms", "program": "Our DFT code, after the semilocal runs in VASP 6.6.1, with our own scripts for the search, the relaxations and the size correction", "known_error": "As it's run here, against 16 measured levels of s and p elements on a site (13 in Si or Ge), this method was 0.10 eV off on average, or 10% of the gap (42% at worst), and mostly too high, where guessing mid-gap is 31% off. That passed our mark. It gave no value for 2 more. The tests of the method as it's run here weren't blind: the calculation, and our rules for which values count, were refined after results on those cases had been seen, though nothing was fitted to them."}, "values": {"host_band_gap_eV": 4.02, "stable_charges": [1, -1], "further_charges_may_be_stable": true, "transition_levels": [{"charges": "+1/-1", "above_valence_band_eV": 1.83, "below_conduction_band_eV": 2.19}]}}}, "agreement": "The functionals r²SCAN, HSE06 and DD-RSH-CAM agree that this defect can turn positive (a donor level) or negative (an acceptor level), but not on its charges: in r²SCAN it is stable at a charge of +3, +1 and −1; in HSE06 and DD-RSH-CAM at +1 and −1. A level counts here however deep it is, and needn't dope the crystal. Further charges may be stable in r²SCAN and DD-RSH-CAM. The one level that can be compared is (+1/−1): r²SCAN, HSE06 and DD-RSH-CAM put it 48%, 46% and 46% of the way up their gaps, and differ by 2% of the gap. These results aren't independent: the hybrids start from r²SCAN's structures and spins, or from each other's, and try no other charge, and r²SCAN takes HSE06's band edges.", "formation_energy_from_the_elements_in_mid_gap": {"about": "The guest comes from its element at 0 K, and any atom that it replaces returns to its own, so no compound limits their chemical potentials. The Fermi level is in the middle of HSE06's gap, and each method has its own lowest charge there. The elements have r²SCAN's structures and magnetic orders in each method, but for weak moments and moves worth under 0.05 eV, and any change that r²SCAN found in a larger supercell is added in each. Unless it's noted otherwise, the r²SCAN and rev-vdW-DF2 values are VASP's, shifted by our DFT code's difference from it on single points in r²SCAN. The HSE06 value comes from the same code and supercells as its levels, with no dispersion forces. The rev-vdW-DF2 value comes from single points in VASP on r²SCAN's structures and spins, at each charge within 0.5 eV of the lowest in r²SCAN. HSE06's and rev-vdW-DF2's formation energies haven't been checked against measurements.", "r²SCAN": {"program": "VASP, shifted towards our DFT code", "charge": -1, "energy_eV": 1.25}, "HSE06": {"program": "our DFT code", "charge": -1, "energy_eV": 1.34, "by_charge_with_fermi_level_at_valence_band_top_eV": {"+1": -0.25, "−1": 3.25}}, "rev-vdW-DF2": {"program": "VASP, shifted towards our DFT code", "charge": -1, "energy_eV": 1.04}, "agreement": {"on_the_sign": "they agree", "spread_eV": 0.3, "spread_as_percent_of_the_mean_size": 25}}, "explaining_quantities": {"about": "These are for the first supercell, and the charges that came out stable, except those whose energy is only an estimate. Each functional relaxes from the last one's structure, and stops once it's predicted to gain under 8 meV more (16 in r²SCAN, after its first step), so distances may be a few hundredths of an Å off its own minimum, or still the last one's. One k-point can split bonds that should be equal, by as much as 6% for a soft centre in a narrow gap, and so a splitting of that size doesn't show a real distortion. A guest's move off its site may be false too. Orbitals are Kohn–Sham ones at the supercell's one k-point, which misses the band edges, and count from that functional's own valence-band top with no correction for the cell's charge, so they aren't transition levels. The nearest atoms needn't all be bonded.", "host_band_edges_on_r²SCAN's_structure_with_the_mean_potentials_aligned": {"r²SCAN": {"valence_band_top_eV": 0.0, "conduction_band_bottom_eV": 3.24}, "HSE06": {"valence_band_top_eV": -0.43, "conduction_band_bottom_eV": 3.37}}, "host_static_permittivity_in_r²SCAN_principal_values": [7.3, 8.0, 8.2], "r²SCAN": {"moments_and_shares": "within VASP's atomic spheres", "nearest_atoms_of_the_replaced_atom_Å": {"B": [1.42, 1.58, 1.61, 1.61]}, "by_charge": {"+3": {"nearest_atoms_Å": {"B": [1.61, 1.71, 1.72, 2.47]}, "guest_off_its_site_Å": 0.26, "largest_move_of_a_host_atom_Å": 1.36, "the_cell's_moment_μB": 0, "highest_filled_orbital": {"eV": -0.33, "percent_on_the_guest": 0}, "lowest_empty_orbital": {"eV": 1.53, "percent_on_the_guest": 3}}, "+1": {"nearest_atoms_Å": {"B": [1.47, 1.54, 2.24, 2.27]}, "guest_off_its_site_Å": 0.72, "largest_move_of_a_host_atom_Å": 0.68, "the_cell's_moment_μB": 0, "highest_filled_orbital": {"eV": -0.39, "percent_on_the_guest": 1}, "lowest_empty_orbital": {"eV": 2.92, "percent_on_the_guest": 2}}, "-1": {"nearest_atoms_Å": {"B": [1.35, 2.1, 2.17, 2.2]}, "guest_off_its_site_Å": 1.01, "largest_move_of_a_host_atom_Å": 0.63, "the_cell's_moment_μB": 0, "highest_filled_orbital": {"eV": 0.88, "percent_on_the_guest": 5}, "lowest_empty_orbital": {"eV": 3.47, "percent_on_the_guest": 1}}}}, "HSE06": {"moments_and_shares": "Hirshfeld's and Voronoi's, in our DFT code", "nearest_atoms_of_the_replaced_atom_Å": {"B": [1.43, 1.58, 1.61, 1.61]}, "by_charge": {"+1": {"nearest_atoms_Å": {"B": [1.47, 1.54, 2.22, 2.26]}, "guest_off_its_site_Å": 0.7, "largest_move_of_a_host_atom_Å": 0.68, "the_cell's_moment_μB": 0, "highest_filled_orbital": {"eV": -0.44, "percent_on_the_guest": 1}, "lowest_empty_orbital": {"eV": 3.55, "percent_on_the_guest": 2}}, "-1": {"nearest_atoms_Å": {"B": [1.34, 2.09, 2.16, 2.19]}, "guest_off_its_site_Å": 0.99, "largest_move_of_a_host_atom_Å": 0.62, "the_cell's_moment_μB": 0, "highest_filled_orbital": {"eV": 0.83, "percent_on_the_guest": 4}, "lowest_empty_orbital": {"eV": 4.05, "percent_on_the_guest": 0}}}}, "DD-RSH-CAM": {"moments_and_shares": "Hirshfeld's and Voronoi's, in our DFT code", "nearest_atoms_of_the_replaced_atom_Å": {"B": [1.43, 1.58, 1.61, 1.61]}, "by_charge": {"+1": {"nearest_atoms_Å": {"B": [1.46, 1.53, 2.21, 2.26]}, "guest_off_its_site_Å": 0.7, "largest_move_of_a_host_atom_Å": 0.68, "the_cell's_moment_μB": 0, "highest_filled_orbital": {"eV": -0.45, "percent_on_the_guest": 1}, "lowest_empty_orbital": {"eV": 3.75, "percent_on_the_guest": 2}}, "-1": {"nearest_atoms_Å": {"B": [1.32, 2.09, 2.16, 2.19]}, "guest_off_its_site_Å": 0.99, "largest_move_of_a_host_atom_Å": 0.61, "the_cell's_moment_μB": 0, "highest_filled_orbital": {"eV": 0.8, "percent_on_the_guest": 4}, "lowest_empty_orbital": {"eV": 4.26, "percent_on_the_guest": 0}}}}}, "structure": {"host": {"relaxed_in": "r²SCAN", "relaxed_by": "our DFT code", "cell": {"a": 8.752, "b": 5.594, "c": 5.045, "beta": 118.81}, "sites": [["B", "2a", 0, 0, 0], ["B", "2a", 0.1853, 0, 0.6569], ["B", "2a", 0.3835, 0, 0.6313], ["B", "2a", 0.694, 0, 0.8085], ["B", "4b", 0.0249, 0.1624, 0.324], ["B", "4b", 0.1327, 0.2567, 0.1186], ["B", "4b", 0.251, 0.2543, 0.5142], ["B", "4b", 0.3567, 0.1609, 0.3041], ["C", "2a", 0.1965, 0, 0.9944], ["C", "2a", 0.5729, 0, 0.9234], ["C", "2a", 0.8176, 0, 0.701]], "starting_structure": "a calculated one from the Alexandria database"}, "defect_in_r²SCAN": {"supercell_vectors_Å": [[-4.862, 0.0, 8.841], [-8.752, -5.594, 0.0], [8.752, -5.594, 0.0]], "the_16_nearest_atoms_from_the_guest_by_charge_Å": {"+3": [["B", 0.7, 0.0, 1.45], ["B", -0.36, -1.45, -0.83], ["B", -0.35, 1.46, -0.83], ["B", -2.39, -0.02, -0.61], ["C", 2.37, 0.0, 1.33], ["B", 1.07, -1.89, -1.74], ["B", 1.08, 1.9, -1.74], ["B", 1.5, -1.46, 1.89], ["B", 1.5, 1.47, 1.89], ["B", 0.52, -2.81, -0.27], ["B", 0.52, 2.82, -0.27], ["B", 0.03, 0.92, 2.77], ["B", 0.03, -0.92, 2.77], ["B", -0.43, -1.34, -2.57], ["B", -0.43, 1.34, -2.57], ["C", -2.83, 0.0, 0.87]], "+1": [["B", 0.42, 0.33, 1.37], ["B", -0.64, -1.09, -0.88], ["B", -2.05, 0.89, -0.04], ["B", -0.99, 1.85, -0.86], ["B", 1.22, -1.09, 1.86], ["C", 2.08, 0.4, 1.28], ["B", 0.2, -2.46, -0.36], ["B", 0.76, -1.54, -1.83], ["B", -0.27, -0.52, 2.71], ["B", 2.76, 0.4, -0.23], ["B", 2.16, -0.51, -1.71], ["C", 1.14, -2.41, 0.94], ["B", 1.18, 1.85, 1.79], ["B", -0.75, -0.93, -2.62], ["B", -1.61, -2.39, -0.22], ["B", 0.64, 2.26, -1.74]], "-1": [["B", 0.12, -0.02, 1.35], ["B", -2.09, -0.03, -0.18], ["B", -1.44, 1.37, -0.88], ["B", -1.43, -1.43, -0.87], ["C", 1.78, -0.03, 1.33], ["B", 2.38, -0.03, -0.24], ["B", 0.84, 1.45, 1.83], ["B", 0.84, -1.5, 1.83], ["B", 0.22, 1.82, -1.79], ["B", 1.7, 0.88, -1.73], ["B", 1.7, -0.93, -1.72], ["B", 0.22, -1.88, -1.79], ["B", -0.35, 2.72, -0.37], ["B", -0.34, -2.78, -0.37], ["B", -0.66, 0.89, 2.64], ["B", -0.66, -0.94, 2.63]]}}}, "notes": {"on all the methods": ["Charges from +3 to −1 were calculated, in a supercell of 120 atoms whose images lie 10.1 Å apart. There, at one mean-value k-point, away from Γ, VASP relaxed 162 defect structures with PBEsol, and then, with r²SCAN, the best at each charge that the defect held. A relaxation stops, often at its first step in the second functional, once it is predicted to gain under 4 meV more in the first or 8 meV in the second (16 after its first step), and that gain is counted. One that runs out of steps may have up to 50 meV left. The size correction (after Kumagai and Oba) uses a static permittivity of 7.3 to 8.2 by axis. Of the structures in PBEsol, 60 began from random distortions on the reported site, at charges of +3, +2, +1, 0 and −1, and four of these came to no usable end. Where PBEsol left other forms near the best there, the lowest few were relaxed in r²SCAN too. Last, eight in PBEsol began from the best structure of a nearby charge. That stage found no clearly lower state that is counted. Each of three sites of C had its own search through the charges. The numbers here are for the site C3, on which the defect costs least in r²SCAN, to within 0.05 eV, at a charge of −1.", "The levels on the other sites are only for information, and are from r²SCAN's energies in the first supercell, counted from HSE06's valence-band top. On C2 it costs 0.11 eV more in mid-gap, and has (+1/−1) at 1.85 eV. On C1 it costs 0.81 eV more in mid-gap, and has (+2/+1) at 0.21 eV; (+1/0) at 1.22 eV; (0/−1) at 1.95 eV; (−1/−2) at 3.15 eV; (−2/−3) at 3.54 eV.", "Only the nearest neighbours are listed, so longer bonds may be left out.", "An element's sites are numbered in the order in which the structure lists them.", "Every value leaves out spin–orbit coupling, which in r²SCAN hardly changes the host's gap.", "The host was relaxed with its symmetry kept. On a coarser k-mesh that both codes took, VASP's gap with the supercell's PAW files differs from our DFT code's in HSE06 by −0.003 eV (−0.1%), and in DD-RSH-CAM by −0.001 eV (+0.0%).", "DD-RSH-CAM's share of exact exchange comes from the electronic permittivity in r²SCAN, and wasn't made self-consistent. Fitted to the screening in the random-phase approximation on r²SCAN's bands, its inverse range is 1.51 Å⁻¹.", "The search can still miss a lower structure. In 91 settled defects of a random sample, twelve further random starting structures at each charge that they held lowered the least energy at some Fermi level by over 0.1 eV in 11, in r²SCAN's first supercell. The median of those falls was 0.4 eV (17% of the gap), and the largest 1.9 eV. Counting unstable charges too, 27 of 424 states fell by over 0.1 eV. This record's values include no such further random structures.", "To scale any error here, 0.1 eV is 2.6% of this crystal's gap in HSE06. The tests and other runs of ours that the methods' notes cite mostly used earlier builds of the programs."], "on r²SCAN": ["Aligned by the mean electrostatic potential, HSE06's valence-band top lies 0.43 eV below r²SCAN's, and its conduction-band bottom 0.13 eV above r²SCAN's, whose gap is 3.24 eV with the supercell's settings. Unless it is said below, a deep level stays put while those edges move, so its depth changes by that edge's shift.", "With r²SCAN, VASP also relaxed the states that are stable or nearly so in a larger supercell, of 315 atoms whose images lie 13.3 Å apart, and corrected them likewise. That changed their energies by +0.04 eV at +3, −0.02 eV at +2, −0.06 eV at +1, −0.05 eV at 0 and −0.06 eV at −1. The results include those changes, while the structures and the relaxation that follows a capture are the first cell's. Any other charge takes the change of the nearest one that was repeated. Counting from the valence-band top, the first cell alone gave (+3/+1) at 0.11 eV; (+1/−1) at 1.83 eV.", "The level (+3/+1) takes more than one electron at once (negative U), and there the charge +2 lies 0.20 eV higher. The level (+1/−1) takes more than one electron at once, but there the charge 0 lies 0.02 eV higher, so near that a negative U isn't shown.", "At a charge of +3, it has 3 B at 1.61 to 1.72 Å, where C had 4 B at 1.43 to 1.61 Å (of which 1 B is now 2.47 Å away), and lies 0.3 Å off the site, and one B atom has moved 1.4 Å off its site. At a charge of +1, it has 2 B at 1.47 to 1.54 Å, where C had 4 B at 1.43 to 1.61 Å (of which 2 B are now 2.24 to 2.27 Å away), and lies 0.7 Å off the site. At a charge of −1, it has 1 B at 1.35 Å, where C had 4 B at 1.43 to 1.61 Å (of which 3 B are now 2.10 to 2.20 Å away), and lies 1.0 Å off the site.", "At a charge of +1 the defect can capture an electron from the conduction-band bottom, which frees 1.95 eV. The atoms then move, by 3.5 amu^½ Å in mass-weighted distance, and give 1.31 eV to phonons, so the emission peaks at 0.64 eV. Of that relaxation, 0.04 eV is the correction for the cell's size, mostly for the ions' polarisation beyond it. The motion and its forces are only those within the cell. By the forces that set off that motion, the phonons' mean energy is 39 meV, and so the Huang–Rhys factor is 33. That makes the band 0.53 eV wide at half its height in the cold, and 0.67 eV at 300 K. The two states' parabolas cross 0.08 eV up, which is the classical barrier to capture without light. Any error in HSE06's gap passes into these energies. This capture is at the level (+1/0), 1.85 eV above the valence-band top and 1.95 eV below the conduction-band bottom. That isn't among the levels above, since the state at a charge of 0 misses being stable by 0.02 eV where it comes nearest. In that state, with one unpaired electron and 61% of the atoms' spin on three B, it has 1 B at 1.36 Å, where C had 4 B at 1.43 to 1.61 Å (of which 3 B are now 2.10 to 2.17 Å away), and lies 0.9 Å off the site. Stiff modes rule the phonons' mean energy, so the Huang–Rhys factor is a lower bound. By these energies so much of what the capture frees goes to phonons that it would hardly give light, so its peak and width are only for information. In our tests of an earlier version of this method in GaN, emission peaks were 0.15 to 0.9 eV too low, or 4 to 26% of its gap.", "That near the valence-band top, and at so high a charge, (+3/+1) may not lie in the gap at all, given the error of the correction for the cell's size.", "F₂ is taken as no richer than at 1000 K and 1 bar, and all else is at 0 K.", "The size correction reaches 2.1 eV in the first supercell, so the energy at a charge of +3 is less sure. The level (+3/+1) lies inside r²SCAN's own valence band, and would leave the gap if it moved with that edge to HSE06's. HSE06 often makes so wide a gap too narrow, by a few tenths of an eV or, in the widest, by over 2 eV, so levels may lie further from one edge or both than is given, and one just inside the true gap may be missed. The edges' error also passes into the formation energies of charged states, and of those with a shallow or localised carrier.", "The chemical potentials rest on energies at 0 K in r²SCAN, by our DFT code, of the elements, the host and any competing phases, each relaxed within its symmetry and searched for lower magnetic states in small cells. Those phases were picked from lists of known and predicted crystals by earlier calculations and learned potentials' estimates, so one may have been missed. Unmeasured cells that seem to be only the host with a little of the guest weren't counted.", "The potentials depend on a compound that is made of molecules, and is counted as a solid at 0 K. If it's a gas in a real growth, the defect's cost could differ by an eV or more."], "on HSE06": ["Our DFT code then relaxed the perfect cell and five of the defect's structures in HSE06, on the same lattice. The perfect cell's atoms hardly moved. The valence-band top and the gap of 3.81 eV are HSE06's by our DFT code for the crystal's own cell, whose atoms were relaxed likewise, but on a k-mesh and with its symmetry kept. That widened the gap by 0.01 eV.", "At each structure's end our DFT code searched for a lower electronic state, with the net spin free. The atoms were held in that search, so it can miss a state that is lower only once they have moved. For the states that count it found none more than 0.03 eV lower.", "With r²SCAN, VASP also relaxed the states that are stable or nearly so in a larger supercell, of 315 atoms whose images lie 13.3 Å apart, and corrected them likewise. That changed their energies by +0.04 eV at +3, −0.02 eV at +2, −0.06 eV at +1, −0.05 eV at 0 and −0.06 eV at −1. HSE06 wasn't run in that cell, and its energies at those charges are given the same changes. Any other charge takes the change of the nearest one that was repeated.", "As the Fermi level rises through the gap, the defect's charge goes from +1 to −1. (+1/−1) lies 1.75 eV above the valence-band top and 2.06 eV below the conduction-band bottom. It takes more than one electron at once (negative U), and there the charge 0 lies 0.10 eV higher.", "Counting from the valence-band top, the study from r²SCAN's energies, in HSE06's gap of 3.80 eV on r²SCAN's structure, has (+3/+1) at 0.06 eV; (+1/−1) at 1.83 eV.", "At a charge of +1, it has 2 B at 1.47 to 1.54 Å, where C had 4 B at 1.43 to 1.61 Å (of which 2 B are now 2.22 to 2.26 Å away), and lies 0.7 Å off the site. At a charge of −1, it has 1 B at 1.34 Å, where C had 4 B at 1.43 to 1.61 Å (of which 3 B are now 2.09 to 2.19 Å away), and lies 1.0 Å off the site.", "At a charge of +3 it can rearrange, but the best such structure that was found misses being stable by 0.18 eV where it comes nearest: it has 3 B at 1.61 to 1.71 Å, where C had 4 B at 1.43 to 1.61 Å (of which 1 B is now 2.45 Å away), and one B atom has moved 1.4 Å off its site.", "The defect's own relaxation in HSE06 gained 0.01 eV at +3, 0.01 eV at +2, 0.01 eV at +1, 0.01 eV at 0 and 0.01 eV at −1.", "The following capture's numbers are only for information, and aren't settled, since one of its two states isn't counted as stable. At a charge of +1 the defect can capture an electron from the conduction-band bottom, which frees 1.95 eV. The atoms then move, by 3.5 amu^½ Å in mass-weighted distance, and give 1.36 eV to phonons, so the emission peaks at 0.59 eV. Of that relaxation, 0.04 eV is the correction for the cell's size, mostly for the ions' polarisation beyond it. The motion and its forces are only those within the cell. By the forces that set off that motion, the phonons' mean energy is 40 meV, and so the Huang–Rhys factor is 34. That makes the band 0.55 eV wide at half its height in the cold, and 0.68 eV at 300 K. The two states' parabolas cross 0.07 eV up, which is the classical barrier to capture without light. Any error in HSE06's gap passes into these energies. This capture is at the level (+1/0), 1.85 eV above the valence-band top and 1.95 eV below the conduction-band bottom. That isn't among the levels above, since the state at a charge of 0 misses being stable by 0.10 eV where it comes nearest. In that state, with one unpaired electron and 56% of the atoms' spin on three B, it has 1 B at 1.35 Å, where C had 4 B at 1.43 to 1.61 Å (of which 3 B are now 2.09 to 2.17 Å away), and lies 0.9 Å off the site.", "HSE06 often makes so wide a gap too narrow, by a few tenths of an eV or, in the widest, by over 2 eV, so levels may lie further from one edge or both than is given, and one just inside the true gap may be missed."], "on DD-RSH-CAM": ["Our DFT code then relaxed the perfect cell and five of the defect's structures in DD-RSH-CAM, on the same lattice. The perfect cell's atoms hardly moved. The valence-band top and the gap of 4.02 eV are DD-RSH-CAM's by our DFT code for the crystal's own cell, whose atoms were relaxed likewise, but on a k-mesh and with its symmetry kept. That narrowed the gap by 0.01 eV. DD-RSH-CAM's share of exact exchange falls from 100% at short range to 15% at long range, which is the inverse of the crystal's electronic permittivity, and is half way between at 0.3 Å.", "At each structure's end our DFT code searched for a lower electronic state, with the net spin free. The atoms were held in that search, so it can miss a state that is lower only once they have moved. For the states that count it found none more than 0.03 eV lower.", "With r²SCAN, VASP also relaxed the states that are stable or nearly so in a larger supercell, of 315 atoms whose images lie 13.3 Å apart, and corrected them likewise. That changed their energies by +0.04 eV at +3, −0.02 eV at +2, −0.06 eV at +1, −0.05 eV at 0 and −0.06 eV at −1. DD-RSH-CAM wasn't run in that cell, and its energies at those charges are given the same changes. Any other charge takes the change of the nearest one that was repeated.", "As the Fermi level rises through the gap, the defect's charge goes from +1 to −1. (+1/−1) lies 1.83 eV above the valence-band top and 2.19 eV below the conduction-band bottom. It takes more than one electron at once, but there the charge 0 lies 0.10 eV higher, so near that a negative U isn't shown.", "Counting from the valence-band top, the study from r²SCAN's energies, in HSE06's gap of 3.8 eV, has (+3/+1) at 0.06 eV; (+1/−1) at 1.83 eV. That puts (+3/+1) 3.74 eV and (+1/−1) 1.97 eV below HSE06's conduction-band bottom.", "At a charge of +1, it has 2 B at 1.46 to 1.53 Å, where C had 4 B at 1.43 to 1.61 Å (of which 2 B are now 2.21 to 2.26 Å away), and lies 0.7 Å off the site. At a charge of −1, it has 1 B at 1.32 Å, where C had 4 B at 1.43 to 1.61 Å (of which 3 B are now 2.09 to 2.19 Å away), and lies 1.0 Å off the site.", "At a charge of +3 it can rearrange, but the best such structure that was found misses being stable by 0.08 eV where it comes nearest: it has 3 B at 1.60 to 1.70 Å, where C had 4 B at 1.43 to 1.61 Å (of which 1 B is now 2.45 Å away), and one B atom has moved 1.4 Å off its site.", "The defect's own relaxation in DD-RSH-CAM gained 0.01 eV at +3, 0.02 eV at +2, 0.02 eV at +1, 0.02 eV at 0 and 0.02 eV at −1.", "The following capture's numbers are only for information, and aren't settled, since one of its two states isn't counted as stable. At a charge of +1 the defect can capture an electron from the conduction-band bottom, which frees 2.09 eV. The atoms then move, by 3.5 amu^½ Å in mass-weighted distance, and give 1.37 eV to phonons, so the emission peaks at 0.72 eV. Of that relaxation, 0.04 eV is the correction for the cell's size, mostly for the ions' polarisation beyond it. The motion and its forces are only those within the cell. By the forces that set off that motion, the phonons' mean energy is 39 meV, and so the Huang–Rhys factor is 35. That makes the band 0.55 eV wide at half its height in the cold, and 0.68 eV at 300 K. The two states' parabolas cross 0.09 eV up, which is the classical barrier to capture without light. Any error in DD-RSH-CAM's gap passes into these energies. This capture is at the level (+1/0), 1.92 eV above the valence-band top and 2.09 eV below the conduction-band bottom. That isn't among the levels above, since the state at a charge of 0 misses being stable by 0.10 eV where it comes nearest. In that state, with one unpaired electron and 55% of the atoms' spin on three B, it has 1 B at 1.33 Å, where C had 4 B at 1.43 to 1.61 Å (of which 3 B are now 2.10 to 2.17 Å away), and lies 0.9 Å off the site."]}, "run_times": ["HSE06 single point, with a search for lower states, in our DFT code, 2 runs (120 atoms): 13 to 14 s each on one H200.", "HSE06 relaxation, with a search for lower states, in our DFT code, 6 runs (120 atoms): 9 to 25 s each on one H200.", "HSE06 band edges of the host in our DFT code, 2 runs (15 atoms): 30 to 89 s each on 16 vCPUs (AMD EPYC, Intel Xeon).", "HSE06 relaxation of the host's own cell in our DFT code (15 atoms): 28 s on 8 vCPUs (AMD EPYC).", "DD-RSH-CAM single point, with a search for lower states, in our DFT code, 2 runs (120 atoms): 19 to 20 s each on one H200.", "DD-RSH-CAM relaxation, with a search for lower states, in our DFT code, 6 runs (120 atoms): 17 to 28 s each on one H200.", "DD-RSH-CAM band edges of the host in our DFT code, 2 runs (15 atoms): 32 to 36 s each on 16 vCPUs (AMD EPYC).", "DD-RSH-CAM relaxation of the host's own cell in our DFT code (15 atoms): 44 s on 8 vCPUs (AMD EPYC).", "HSE06 single point of a reference in our DFT code, 2 runs (2 to 4 atoms): 5 to 24 s each on 8 vCPUs (AMD EPYC).", "r²SCAN single point, with a search for lower states, in our DFT code, 4 runs (120 atoms): 42 to 94 s each on 8 vCPUs (AMD EPYC, Intel Xeon).", "r²SCAN single point of a reference in our DFT code, 2 runs (2 to 4 atoms): 4 to 5 s each on 8 vCPUs (AMD EPYC).", "G₀W₀ of the host in our DFT code (15 atoms): 35 s on 16 vCPUs (Intel Xeon).", "G₀W₀ of a doped supercell in our DFT code, 2 runs (120 atoms): 50 to 71 s each on 16 vCPUs (AMD EPYC, Intel Xeon)."]}